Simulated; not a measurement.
{"formula": "Na2YScTe4", "space_group": "P2/m", "property": "orbital make-up of the electronic states", "method": {"name": "r²SCAN+rVV10, with Löwdin's projections of the states", "program": "our DFT code", "known_error": "In our tests on 61 crystals, our DFT code and VASP agreed within 0.05 eV on a centre and 1 point on a share nine times in ten, but another choice of orbitals often changes a share by 10 to 60% of itself, and typically moves a centre by 0.1 eV, or by 0.3 for an early metal's d and 0.7 for a metal's p."}, "notes": ["Our DFT code projects the states on free atoms' orbitals, made orthogonal by Löwdin's method, and our own script averages over energy, so counts and shares are approximate.", "A shell's centre is the mean energy of the middle 80% of its filled states, over all its element's atoms, and its marks are the means around their 10% and 90% points. Its count includes its share of the bonds, so a formally empty shell has one too.", "Energies are from the valence-band top, and states are counted down to −17 eV. A shell may have gaps between its marks, so its centre is a mean and needn't be a level. Weight in a distant band can pull a mark far out, and the centre too.", "The shares of the highest filled and the lowest empty state are means over any states that are degenerate with them. Those within 0.3 eV can differ, since a flatter band nearby can outweigh that state.", "The rest of the states lies in shells that aren't named, such as most elements' outer s, or in no orbital, as between the atoms. Most metals' empty p shells aren't projected on, so their neighbours' counts and shares take in part of that weight.", "The d shells of Y and Sc are wide enough to take in part of the neighbours' states, so their weight in the filled states can be too high.", "These states are calculated without spin–orbit coupling, which would split Te 5p.", "The remaining notes are on the crystal's structure and ground state.", "Without spin–orbit coupling, a narrow gap in r²SCAN+rVV10 of a compound of Sb, Te, Hg or Tl can be too wide as well as too narrow.", "With spin–orbit coupling a gap in r²SCAN+rVV10 is usually too narrow, so it needn't be nearer the real one than the gap without."], "structure": {"cell": {"a": 7.464, "b": 4.309, "c": 7.822, "beta": 108.53}, "sites": [["Na", "1a", 0, 0, 0], ["Na", "1e", 0.5, 0.5, 0], ["Y", "1f", 0, 0.5, 0.5], ["Sc", "1g", 0.5, 0, 0.5], ["Te", "2m", 0.2542, 0, 0.7324], ["Te", "2n", 0.2679, 0.5, 0.2739]], "relaxed_in": "r²SCAN+rVV10", "starting_structure": "a calculated one from the Alexandria database"}, "values": {"filled_shells": {"Y 4d": {"electrons_per_atom": 1.9, "centre_eV": null, "lower_mark_eV": null, "upper_mark_eV": -1.3}, "Sc 3d": {"electrons_per_atom": 1.6, "centre_eV": -2.1, "lower_mark_eV": null, "upper_mark_eV": -1.2}, "Te 5s": {"electrons_per_atom": 1.8, "centre_eV": -10.47, "lower_mark_eV": -10.9, "upper_mark_eV": -9.8}, "Te 5p": {"electrons_per_atom": 4.8, "centre_eV": -2.05, "lower_mark_eV": -3.4, "upper_mark_eV": -0.9}}, "shares_within_0.3_eV_of_the_valence_band_top_percent": {"Te 5p": 95, "Y 4d": 2, "Sc 3d": 2, "the rest": 1}, "shares_within_0.3_eV_of_the_conduction_band_bottom_percent": {"Sc 3d": 63, "Y 4d": 22, "Te 5p": 6, "the rest": 8}, "shares_of_the_highest_filled_state_percent": {"Te 5p": 99, "the rest": 1}, "shares_of_the_lowest_empty_state_percent": {"Sc 3d": 62, "Y 4d": 24, "Te 5p": 5, "the rest": 9}}, "ground_state": {"method": "r²SCAN+rVV10", "program": "our DFT code", "energy_above_hull_meV_per_atom": 8, "magnetic_order": "none"}, "notes_on_the_results": {"notes": ["Part of Y 4d lies far down, among the s bands, which pull its lower mark down to −9.1 eV, and can pull its centre too, which comes out at −2.76 eV, so neither is given as a value.", "Part of Sc 3d lies far down, among the s bands, which pull its lower mark down to −6.3 eV, so that isn't given as a value."]}, "run_times": {"this_property": ["Our DFT code, r²SCAN+rVV10 single point with density of states (8 atoms, 96 k-points, 832-point k-mesh for the density of states): 38 s on 16 vCPUs (Intel Xeon)."]}}